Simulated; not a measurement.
{"formula": "BaGaH5", "space_group": "P2_1", "property": "band gap under pressure", "method": {"name": "r²SCAN, from cells of slightly less and more volume with the shape and atoms relaxed, at 0 K", "program": "dft", "known_error": "In our tests of r²SCAN on nine mostly stiff crystals without moments, the gap's dE/d ln V was on average 1.0 eV from the measured one and its dE/dP 7 meV per GPa, though a soft crystal's error per GPa can be many times that."}, "notes": ["The remaining notes are on the crystal's structure and ground state.", "The gap in r²SCAN is typically 20 to 30% too narrow, by our tests."], "caution": "Some of these results are doubtful; see the notes after them.", "values": {"gap_slope_with_pressure_meV_per_GPa": null, "gap_slope_with_log_volume_eV": null, "least_direct_gap_slope_with_log_volume_eV": null, "hydrostatic_bulk_modulus_GPa": null}, "structure": {"cell": {"a": 4.991, "b": 4.564, "c": 8.623, "beta": 90.03}, "sites": [["Ba", "2a", 0.2491, 0, 0.3375], ["Ga", "2a", 0.2514, 0.0892, 0.8586], ["H", "2a", -0.0037, 0.9839, 0.7627], ["H", "2a", 0.2477, 0.9724, 0.0283], ["H", "2a", 0.2507, 0.4965, 0.5162], ["H", "2a", 0.2513, 0.4359, 0.8415], ["H", "2a", 0.4894, 0.4842, 0.2333]], "relaxed_in": "r²SCAN", "starting_structure": "a calculated one from the Materials Project"}, "ground_state": {"method": "r²SCAN", "program": "dft", "energy_above_hull_meV_per_atom": 0, "band_gap_eV": 3.59, "magnetic_order": "none"}, "notes_on_the_results": {"notes": ["Under pressure the structure rearranges, with atoms moving by up to 0.34 Å, so the numbers that follow may be far off, and don't count as results. With 2% less and more volume (steps of 0.02 in ln V), and the shape and atoms relaxed, the pressure changes by +0.26 and −0.53 GPa, which is a bulk modulus of 19.6 GPa. Each 1% of volume changes a by 0.32%, b by 0.12% and c by 0.56%, and the angles too. The r²SCAN gap changes by +68 meV when squeezed and by −15 meV when stretched. Those make no single slope. The squeezed side alone gives a dE/d ln V of −3.38 eV and the stretched side −0.73, and neither counts as a result. The least direct gap changes by +60 meV when squeezed and by −46 meV when stretched. Those make no single slope. The squeezed side alone gives a dE/d ln V of −3.02 eV and the stretched side −2.30, and neither counts as a result.", "Its elastic constants didn't settle whether the structure is mechanically stable, and these results are for it with its symmetry kept.", "The remaining notes are on the crystal's structure and ground state.", "The crystal's structure is within 0.1 Å of space group Pmn2_1."]}, "run_times": {"this_property": ["r²SCAN relaxation in a fixed cell, 9 runs (14 atoms, 192 k-points): from 12 s (1 step) to 43 s (6 steps) on 16 vCPUs (AMD EPYC), summing to 4.2 min.", "r²SCAN single point with band energies, 3 runs (14 atoms, 48 k-points): from 16 s (bands at 60 k-points) to 26 s (bands at 61 k-points) on 4 vCPUs (AMD EPYC), summing to 68 s.", "Together these used 71 vCPU-minutes."]}}